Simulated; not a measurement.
{"formula": "KTlAl2I8", "space_group": "R-3", "property": "electric field gradients and quadrupole couplings", "method": {"name": "r²SCAN+rVV10", "program": "dft", "known_error": "In our tests on 74 crystals, 83 quadrupole couplings of various elements lay typically 10% from the measured ones, and within 25% four times in five, though small ones can be far off."}, "notes": ["The gradients are for atoms at rest. Vzz is the tensor's principal value of largest size. A coupling is the size of eQVzz/h, for the isotope's tabulated quadrupole moment Q (Stone, IAEA, INDC(NDS)-0833, 2021). A site's number counts its element's sites in the structure's order.", "Spin–orbit coupling is left out, which can move the gradients at and beside Tl and I. In our tests it moved some heavy elements' by next to nothing, and Bi's in Bi₂Se₃ by over half.", "We haven't compared a gradient at Tl with measurement, so the known error doesn't cover it.", "The remaining notes are on the crystal's structure and ground state.", "Without spin–orbit coupling, the gap in r²SCAN+rVV10 of a halide of Tl or Pb is typically about 10% too narrow.", "With spin–orbit coupling a gap in r²SCAN+rVV10 is usually too narrow, so it needn't be nearer the real one than the gap without."], "structure": {"cell": {"a": 7.549, "c": 31.107}, "sites": [["K", "3a", 0, 0, 0], ["Tl", "3b", 0, 0, 0.5], ["Al", "6c", 0, 0, 0.2572], ["I", "6c", 0, 0, 0.3385], ["I", "18f", 0.0091, 0.3859, 0.5636]], "relaxed_in": "r²SCAN+rVV10", "starting_structure": "a calculated one from the Alexandria database"}, "values": {"sites": {"K": {"Vzz_1e21_V_per_m2": -0.49, "asymmetry": 0.0, "isotope": "39K", "quadrupole_coupling_size_MHz": 0.718, "highest_NQR_line_MHz": 0.359}, "Tl": {"Vzz_1e21_V_per_m2": -0.29, "asymmetry": 0.0}, "Al": {"Vzz_1e21_V_per_m2": -0.39, "asymmetry": 0.0, "isotope": "27Al", "quadrupole_coupling_size_MHz": 1.37, "highest_NQR_line_MHz": 0.41}, "I1": {"Vzz_1e21_V_per_m2": 43.9, "asymmetry": 0.0, "Vzz_axis": "along c (towards a neighbouring Al)", "isotope": "127I", "quadrupole_coupling_size_MHz": 730, "highest_NQR_line_MHz": 219}, "I2": {"Vzz_1e21_V_per_m2": 41.5, "asymmetry": 0.36, "Vzz_axis": "towards a neighbouring Al", "isotope": "127I", "quadrupole_coupling_size_MHz": 691, "highest_NQR_line_MHz": 202}}}, "ground_state": {"method": "r²SCAN+rVV10", "program": "dft", "energy_above_hull_meV_per_atom": 31, "magnetic_order": "none"}, "notes_on_the_results": {"notes": ["By Löwdin's projections, I1's p orbital along the axis of Vzz holds 1.54 electrons, and the two across it 1.90 each on average; I2's p orbital along the axis of Vzz holds 1.54 electrons, and the two across it 1.87 each on average. These counts move charge from anions to cations, so they compare only between sites with like neighbours, and to about 0.03 electron. In our tests such counts followed large changes of a gradient, but not always those of about 10%."]}, "run_times": {"this_property": ["r²SCAN+rVV10 single point with electric field gradients (12 atoms, 81 k-points): 39 s on 4 vCPUs (Intel Xeon).", "r²SCAN+rVV10 single point (12 atoms, 81 k-points): 52 s on 4 vCPUs (Intel Xeon).", "Together these used 6.1 vCPU-minutes."]}}